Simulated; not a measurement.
{"formula": "LaCoIn", "space_group": "Pnma", "property": "a calculation that gave no result", "of": {"calculation": "magnetocrystalline anisotropy", "settings": {"functional": "r2SCAN", "self-consistent": false}}, "method": {"name": "magnetocrystalline anisotropy, for the crystal as relaxed in r²SCAN", "program": "dft"}, "notes": ["The remaining notes are on the crystal's structure and ground state.", "r²SCAN puts the magnetic metals Cr, Fe and Co too low in energy beside many of their compounds, so one that has been made can seem unstable, most of all where that element is among its competing phases.", "r²SCAN can give a metal moments that are too large, or that the real one lacks, and can choose the wrong order."], "structure": {"cell": {"a": 7.435, "b": 4.368, "c": 8.541}, "sites": [["La", "4c", 0.0364, 0.25, 0.1735], ["Co", "4c", 0.2664, 0.25, 0.8782], ["In", "4c", 0.1388, 0.25, 0.5599]], "relaxed_in": "r²SCAN", "starting_structure": "a guess, made by putting other elements into a known structure and scaling its cell"}, "ground_state": {"method": "r²SCAN", "program": "dft", "energy_above_hull_meV_per_atom": 207, "magnetic_order": "antiferromagnetic"}, "notes_on_the_results": {"notes": ["The anisotropy is not settled, since the spins' response to spin–orbit coupling comes out unstable. An unstable response may be the method's fault, or the calculated collinear order may be no minimum.", "The remaining notes are on the crystal's structure and ground state.", "Another structure of this formula, one from Alexandria in space group C2/m, lies 96 meV per atom below the crystal."]}, "run_times": {"this_calculation": ["r²SCAN single point with force-theorem magnetic anisotropy, stopped by an error, 3 runs (12 atoms, 180 k-points, spin-polarised): 3.4 to 3.7 min each on 16 vCPUs, summing to 11 min."]}}